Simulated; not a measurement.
{"formula": "Gd", "space_group": "P6_3/mmc", "property": "relaxed structure and formation energy", "method": {"name": "r²SCAN", "program": "dft", "known_error": "On elements in our tests, it missed measured volumes by 1.5% on average. Its competing phases and elements may have used any of our builds. Put on one zero, their energies agreed within 0.13 meV per atom in nine of ten, but about one magnetic run in fifty ended in another state."}, "notes": ["A learned potential took the relaxation's first steps, and DFT finished it. No distortion of lower symmetry was looked for, except any that an order of spins or orbitals brings, so the crystal may be unstable against one.", "The hull is built from a list of measured and predicted phases of these elements, in the same method. Most of those were relaxed by a learned potential and then loosely by DFT, which in a few left the potential's cell as it was.", "The states at the Fermi level are averaged over about 0.1 eV.", "A label such as Gd1 counts that element's sites, in the structure's order.", "The relaxed crystal is itself among the listed phases, one from the Materials Project.", "r²SCAN can choose the wrong magnetic order in a metal."], "caution": "Some of these results are doubtful; see the notes after them.", "structure": {"cell": {"a": 3.664, "c": 11.835}, "sites": [["Gd", "2a", 0, 0, 0], ["Gd", "2c", "1/3", "2/3", 0.25]], "relaxed_in": "r²SCAN", "before_relaxation": {"source": "a calculated one from the Materials Project", "space_group": "P6_3/mmc", "cell": {"a": 3.656, "c": 11.78}, "sites": [["Gd", "2a", 0, 0, 0], ["Gd", "2c", "1/3", "2/3", 0.25]]}}, "values": {"formation_energy_eV_per_atom": 0.032, "energy_above_hull_meV_per_atom": 32, "cohesive_energy_eV_per_atom": 3.99, "band_gap_eV": 0.0, "states_at_fermi_level_per_eV_per_atom": 0.64, "unenhanced_sommerfeld_coefficient_mJ_per_K2_per_mol_of_atoms": 1.51, "density_g_per_cm3": 7.59, "volume_Å3_per_atom": 34.39, "magnetic_order": "antiferromagnetic", "kind_of_order_is_decided_in_this_method": true, "net_moment_μB_per_formula_unit": 0.0, "dimensions_of_bonding": 3, "is_polar": false, "nearest_neighbours_Å": {"Gd–Gd": 3.64}, "neighbours": {"Gd1": "12 Gd (6 at 3.64 and 6 at 3.66 Å) [cuboctahedron]", "Gd2": "12 Gd (6 at 3.64 and 6 at 3.66 Å) [anticuboctahedron]"}}, "measured": ["Measured on Gd (α, P63/mmc): Sommerfeld coefficient 4.48 mJ/(K²·mol of atoms).", "Measured on Gd (phase not stated): band gap 0 eV (metallic, no gap).", "Measured on Gd (α, P63/mmc): band gap 0 eV (a metal, no gap).", "Measured on Gd (hexagonal, P63/mmc): cohesive energy 4.14 eV per atom.", "Measured on Gd (hcp, P63/mmc): density 7.895 g/cm³ (298 K).", "Measured on Gd (hcp, P63/mmc): density 7.89 g/cm³ (293 K).", "Measured on Gd (hexagonal, P63/mmc): density 7.89 g/cm³ (298 K).", "Measured on Gd (α): saturation moment per atom 7.63 μB (at ~0 K, easy axis 30° to c).", "Measured on Gd (α): saturation moment per atom 7.63 μB (near 0 K).", "Measured on Gd (phase not stated): saturation moment per atom 7.55 μB (saturation moment of metal).", "Measured on Gd (Im-3m): volume 33.22 Å³/atom (diffraction)."], "notes_on_the_results": {"notes": ["The formation energy is relative to ferromagnetic hcp Gd.", "Another structure of this formula, a measured one (COD 9010991) in space group P6_3/mmc too but with its atoms arranged differently, lies 32 meV per atom below the crystal. That structure has a formation energy of 0.000 eV per atom and 33.9 Å³ per atom, and is listed with 2 atoms in its primitive cell. On its own mesh of k-points, that structure's gap is zero in r²SCAN.", "A non-collinear magnetic order, of which none was calculated, is likely to be lower.", "In its magnetic order, a distortion shifts atoms by up to 0.05 Å, which is averaged out in the structure that is given."]}, "run_times": {"relaxation_and_ground_state": ["r²SCAN single point, 9 runs (spin-polarised): from 10 s (4 atoms, 98 k-points) to 43 s (8 atoms, 150 k-points, light settings) on 4 vCPUs, summing to 3.4 min.", "r²SCAN single point (16 atoms, 108 k-points, spin-polarised, light settings): 24 s on 16 vCPUs (AMD EPYC).", "r²SCAN relaxation (4 atoms, 484 k-points, spin-polarised, 5 steps): 30 s on 4 vCPUs (AMD EPYC).", "r²SCAN relaxation, 3 runs (4 atoms, spin-polarised): from 24 s (400 k-points, 7 steps) to 68 s (1,944 k-points, 7 steps) on 16 vCPUs (AMD EPYC), summing to 2.0 min.", "r²SCAN single point with band energies (4 atoms, 1,944 k-points, bands at 202 k-points, spin-polarised): 35 s on 16 vCPUs (AMD EPYC).", "Together these used 63 vCPU-minutes."]}}